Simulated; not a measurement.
{"series": "Responses to fields and strains: AlN with 4 X on cation sites, in a cell of 48 formula units, as a film at 0% strain", "what_changes": "the element X", "about": "These values are gathered from the members' own records, and the series may have further members that aren't given here. A pair of members is compared in the methods that have both. The methods disagree on it if two put it in opposite orders, each by more than any stated margin, and it's otherwise too close to tell if one is within that margin. Signs are counted likewise. A percentage is null where the mean size is within the margin. Agreement between methods doesn't show that they're right.", "quantities": [{"quantity": "the wurtzite phase's static permittivity along c", "methods_and_checks": ["DFT, for one domain at 0 K, from structures that the learned potential PET-MAD proposed. Each functional has its own relaxations. Against measurements, the static permittivity of stress-free cells in r²SCAN+rVV10 had errors of −35 to +15% (9 values) in AlN and its alloys."], "members": [{"member": "Sc", "r²SCAN+rVV10": 9.98, "r²SCAN": 10.01, "PBEsol": 10.67, "LDA": 10.41}, {"member": "B", "r²SCAN+rVV10": 9.61, "r²SCAN": 9.65, "PBEsol": 10.18, "LDA": 9.89}, {"member": "Y", "r²SCAN+rVV10": 10.26, "r²SCAN": 10.29, "PBEsol": 10.96, "LDA": 10.69}, {"member": "Gd", "r²SCAN+rVV10": 10.3, "r²SCAN": 10.33, "PBEsol": 11.0, "LDA": 10.73}, {"member": "La", "r²SCAN+rVV10": 11.33, "r²SCAN": 11.35, "PBEsol": 12.11, "LDA": 11.85}, {"member": "Lu", "r²SCAN+rVV10": 9.93, "r²SCAN": 9.95, "PBEsol": 10.6, "LDA": 10.33}, {"member": "In", "r²SCAN+rVV10": 9.46, "r²SCAN": 9.49, "PBEsol": 10.12, "LDA": 9.83}], "agreement": {"margin": 0.05, "all methods": {"on_each_member's_sign": {"agree": 7, "disagree": 0}, "on_each_pair's_order": {"agree": 19, "disagree": 0, "too_close_to_tell": 2}}, "r²SCAN against r²SCAN+rVV10": {"on_each_member's_sign": {"agree": 7, "disagree": 0}, "on_each_pair's_order": {"agree": 19, "disagree": 0, "too_close_to_tell": 2}, "mean_difference": 0.0286, "mean_absolute_difference_as_percent_of_the_mean_size": 0.3, "mean_absolute_difference_in_changes_between_members_as_percent_of_their_mean_size": 1.1}, "PBEsol against r²SCAN+rVV10": {"on_each_member's_sign": {"agree": 7, "disagree": 0}, "on_each_pair's_order": {"agree": 19, "disagree": 0, "too_close_to_tell": 2}, "mean_difference": 0.681, "mean_absolute_difference_as_percent_of_the_mean_size": 6.7, "mean_absolute_difference_in_changes_between_members_as_percent_of_their_mean_size": 10.1}, "LDA against r²SCAN+rVV10": {"on_each_member's_sign": {"agree": 7, "disagree": 0}, "on_each_pair's_order": {"agree": 19, "disagree": 0, "too_close_to_tell": 2}, "mean_difference": 0.409, "mean_absolute_difference_as_percent_of_the_mean_size": 4.0, "mean_absolute_difference_in_changes_between_members_as_percent_of_their_mean_size": 11.9}}}, {"quantity": "the wurtzite phase's e33, in C/m²", "methods_and_checks": ["DFT, for one domain at 0 K, from structures that the learned potential PET-MAD proposed. Each functional has its own relaxations. Against measurements, the constants e of stress-free cells in r²SCAN+rVV10 had errors of −13 to +24% (14 values) in AlN and its alloys."], "members": [{"member": "Sc", "r²SCAN+rVV10": 1.75, "r²SCAN": 1.69, "PBEsol": 1.83, "LDA": 1.9}, {"member": "B", "r²SCAN+rVV10": 1.39, "r²SCAN": 1.34, "PBEsol": 1.51, "LDA": 1.58}, {"member": "Y", "r²SCAN+rVV10": 1.71, "r²SCAN": 1.66, "PBEsol": 1.8, "LDA": 1.87}, {"member": "Gd", "r²SCAN+rVV10": 1.61, "r²SCAN": 1.56, "PBEsol": 1.71, "LDA": 1.77}, {"member": "La", "r²SCAN+rVV10": 1.5, "r²SCAN": 1.45, "PBEsol": 1.61, "LDA": 1.68}, {"member": "Lu", "r²SCAN+rVV10": 1.71, "r²SCAN": 1.65, "PBEsol": 1.78, "LDA": 1.85}, {"member": "In", "r²SCAN+rVV10": 1.44, "r²SCAN": 1.4, "PBEsol": 1.49, "LDA": 1.55}], "agreement": {"margin": 0.015, "all methods": {"on_each_member's_sign": {"agree": 7, "disagree": 0}, "on_each_pair's_order": {"agree": 19, "disagree": 1, "too_close_to_tell": 1}}, "r²SCAN against r²SCAN+rVV10": {"on_each_member's_sign": {"agree": 7, "disagree": 0}, "on_each_pair's_order": {"agree": 20, "disagree": 0, "too_close_to_tell": 1}, "mean_difference": -0.0514, "mean_absolute_difference_as_percent_of_the_mean_size": 3.2, "mean_absolute_difference_in_changes_between_members_as_percent_of_their_mean_size": 4.4}, "PBEsol against r²SCAN+rVV10": {"on_each_member's_sign": {"agree": 7, "disagree": 0}, "on_each_pair's_order": {"agree": 19, "disagree": 1, "too_close_to_tell": 1}, "mean_difference": 0.0886, "mean_absolute_difference_as_percent_of_the_mean_size": 5.6, "mean_absolute_difference_in_changes_between_members_as_percent_of_their_mean_size": 16.9}, "LDA against r²SCAN+rVV10": {"on_each_member's_sign": {"agree": 7, "disagree": 0}, "on_each_pair's_order": {"agree": 19, "disagree": 1, "too_close_to_tell": 1}, "mean_difference": 0.156, "mean_absolute_difference_as_percent_of_the_mean_size": 9.8, "mean_absolute_difference_in_changes_between_members_as_percent_of_their_mean_size": 18.0}}}, {"quantity": "the wurtzite phase's d33 with its plane clamped, in pm/V", "methods_and_checks": ["DFT, for one domain at 0 K, from structures that the learned potential PET-MAD proposed. Each functional has its own relaxations. Against measurements, the constants d of stress-free cells in r²SCAN+rVV10 had errors of −22 to +28% (9 values) in AlN and its alloys."], "members": [{"member": "Sc", "r²SCAN+rVV10": 5.3, "r²SCAN": 5.12, "PBEsol": 6.04, "LDA": 6.05}, {"member": "B", "r²SCAN+rVV10": 3.51, "r²SCAN": 3.38, "PBEsol": 4.12, "LDA": 4.11}, {"member": "Y", "r²SCAN+rVV10": 5.2, "r²SCAN": 5.06, "PBEsol": 5.99, "LDA": 5.94}, {"member": "Gd", "r²SCAN+rVV10": 4.82, "r²SCAN": 4.69, "PBEsol": 5.56, "LDA": 5.52}, {"member": "La", "r²SCAN+rVV10": 4.46, "r²SCAN": 4.32, "PBEsol": 5.19, "LDA": 5.15}, {"member": "Lu", "r²SCAN+rVV10": 5.17, "r²SCAN": 5.01, "PBEsol": 5.88, "LDA": 5.84}, {"member": "In", "r²SCAN+rVV10": 3.88, "r²SCAN": 3.76, "PBEsol": 4.32, "LDA": 4.27}], "agreement": {"margin": 0.05, "all methods": {"on_each_member's_sign": {"agree": 7, "disagree": 0}, "on_each_pair's_order": {"agree": 19, "disagree": 0, "too_close_to_tell": 2}}, "r²SCAN against r²SCAN+rVV10": {"on_each_member's_sign": {"agree": 7, "disagree": 0}, "on_each_pair's_order": {"agree": 20, "disagree": 0, "too_close_to_tell": 1}, "mean_difference": -0.143, "mean_absolute_difference_as_percent_of_the_mean_size": 3.1, "mean_absolute_difference_in_changes_between_members_as_percent_of_their_mean_size": 2.9}, "PBEsol against r²SCAN+rVV10": {"on_each_member's_sign": {"agree": 7, "disagree": 0}, "on_each_pair's_order": {"agree": 19, "disagree": 0, "too_close_to_tell": 2}, "mean_difference": 0.68, "mean_absolute_difference_as_percent_of_the_mean_size": 14.7, "mean_absolute_difference_in_changes_between_members_as_percent_of_their_mean_size": 15.4}, "LDA against r²SCAN+rVV10": {"on_each_member's_sign": {"agree": 7, "disagree": 0}, "on_each_pair's_order": {"agree": 20, "disagree": 0, "too_close_to_tell": 1}, "mean_difference": 0.649, "mean_absolute_difference_as_percent_of_the_mean_size": 14.0, "mean_absolute_difference_in_changes_between_members_as_percent_of_their_mean_size": 15.9}}}, {"quantity": "the wurtzite phase's thickness coupling kt², in %", "methods_and_checks": ["DFT, for one domain at 0 K, from structures that the learned potential PET-MAD proposed. Each functional has its own relaxations. Against measurements, the coupling of stress-free cells in r²SCAN+rVV10 had errors of −4 to +94% (7 values) in AlN and its alloys."], "members": [{"member": "Sc", "r²SCAN+rVV10": 9.5, "r²SCAN": 8.9, "PBEsol": 10.4, "LDA": 11.1}, {"member": "B", "r²SCAN+rVV10": 5.4, "r²SCAN": 5.0, "PBEsol": 6.5, "LDA": 6.9}, {"member": "Y", "r²SCAN+rVV10": 8.9, "r²SCAN": 8.4, "PBEsol": 10.0, "LDA": 10.5}, {"member": "Gd", "r²SCAN+rVV10": 7.9, "r²SCAN": 7.4, "PBEsol": 8.9, "LDA": 9.3}, {"member": "La", "r²SCAN+rVV10": 6.3, "r²SCAN": 5.9, "PBEsol": 7.2, "LDA": 7.6}, {"member": "Lu", "r²SCAN+rVV10": 9.1, "r²SCAN": 8.6, "PBEsol": 10.0, "LDA": 10.6}, {"member": "In", "r²SCAN+rVV10": 6.3, "r²SCAN": 5.9, "PBEsol": 6.7, "LDA": 7.1}], "agreement": {"margin": 0.15, "all methods": {"on_each_member's_sign": {"agree": 7, "disagree": 0}, "on_each_pair's_order": {"agree": 19, "disagree": 0, "too_close_to_tell": 2}}, "r²SCAN against r²SCAN+rVV10": {"on_each_member's_sign": {"agree": 7, "disagree": 0}, "on_each_pair's_order": {"agree": 20, "disagree": 0, "too_close_to_tell": 1}, "mean_difference": -0.471, "mean_absolute_difference_as_percent_of_the_mean_size": 6.2, "mean_absolute_difference_in_changes_between_members_as_percent_of_their_mean_size": 4.4}, "PBEsol against r²SCAN+rVV10": {"on_each_member's_sign": {"agree": 7, "disagree": 0}, "on_each_pair's_order": {"agree": 19, "disagree": 0, "too_close_to_tell": 2}, "mean_difference": 0.9, "mean_absolute_difference_as_percent_of_the_mean_size": 11.8, "mean_absolute_difference_in_changes_between_members_as_percent_of_their_mean_size": 12.7}, "LDA against r²SCAN+rVV10": {"on_each_member's_sign": {"agree": 7, "disagree": 0}, "on_each_pair's_order": {"agree": 19, "disagree": 0, "too_close_to_tell": 2}, "mean_difference": 1.39, "mean_absolute_difference_as_percent_of_the_mean_size": 18.2, "mean_absolute_difference_in_changes_between_members_as_percent_of_their_mean_size": 15.1}}}, {"quantity": "the wurtzite phase's C33, in GPa", "methods_and_checks": ["DFT, for one domain at 0 K, from structures that the learned potential PET-MAD proposed. Each functional has its own relaxations. Against measurements, the stiffness of stress-free cells in r²SCAN+rVV10 had errors of −16 to +14% (19 values) in AlN and its alloys."], "members": [{"member": "Sc", "r²SCAN+rVV10": 330.0, "r²SCAN": 331.0, "PBEsol": 303.0, "LDA": 315.0}, {"member": "B", "r²SCAN+rVV10": 396.0, "r²SCAN": 394.0, "PBEsol": 367.0, "LDA": 385.0}, {"member": "Y", "r²SCAN+rVV10": 329.0, "r²SCAN": 328.0, "PBEsol": 301.0, "LDA": 315.0}, {"member": "Gd", "r²SCAN+rVV10": 334.0, "r²SCAN": 334.0, "PBEsol": 307.0, "LDA": 321.0}, {"member": "La", "r²SCAN+rVV10": 337.0, "r²SCAN": 336.0, "PBEsol": 310.0, "LDA": 325.0}, {"member": "Lu", "r²SCAN+rVV10": 330.0, "r²SCAN": 330.0, "PBEsol": 303.0, "LDA": 317.0}, {"member": "In", "r²SCAN+rVV10": 372.0, "r²SCAN": 371.0, "PBEsol": 345.0, "LDA": 362.0}], "agreement": {"margin": 1.5, "all methods": {"on_each_member's_sign": {"agree": 7, "disagree": 0}, "on_each_pair's_order": {"agree": 18, "disagree": 0, "too_close_to_tell": 3}}, "r²SCAN against r²SCAN+rVV10": {"on_each_member's_sign": {"agree": 7, "disagree": 0}, "on_each_pair's_order": {"agree": 18, "disagree": 0, "too_close_to_tell": 3}, "mean_difference": -0.571, "mean_absolute_difference_as_percent_of_the_mean_size": 0.2, "mean_absolute_difference_in_changes_between_members_as_percent_of_their_mean_size": 4.1}, "PBEsol against r²SCAN+rVV10": {"on_each_member's_sign": {"agree": 7, "disagree": 0}, "on_each_pair's_order": {"agree": 18, "disagree": 0, "too_close_to_tell": 3}, "mean_difference": -27.4, "mean_absolute_difference_as_percent_of_the_mean_size": 7.9, "mean_absolute_difference_in_changes_between_members_as_percent_of_their_mean_size": 2.7}, "LDA against r²SCAN+rVV10": {"on_each_member's_sign": {"agree": 7, "disagree": 0}, "on_each_pair's_order": {"agree": 18, "disagree": 0, "too_close_to_tell": 3}, "mean_difference": -12.6, "mean_absolute_difference_as_percent_of_the_mean_size": 3.6, "mean_absolute_difference_in_changes_between_members_as_percent_of_their_mean_size": 7.5}}}]}